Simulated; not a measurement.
{"formula": "AlVO4", "space_group": "P-1", "property": "point defect", "of": {"defect": "Si on V's site", "site": ["V", "2i", 0.196, 0.1002, 0.8438]}, "method": {"name": "r²SCAN supercell at one k-point, searched from several starting structures in PBEsol, relaxed in VASP, given its energies by single points in our DFT code, corrected for its size, and set against HSE06's band edges", "program": "VASP 6.6.1 for the supercells' structures, with our DFT code for their energies, our DFT code for the band edges and the permittivity, and pydefect 0.10.1 for the correction", "known_error": "Twenty-four acceptors' levels were 0.26 eV from measured ones on average, and mostly too deep, and localised holes were up to 0.8 eV too deep; formation energies were 0.5 eV off for Schottky and Frenkel pairs, nearly all in halides, and a like calculation of neutral oxygen vacancies was 0.8 eV off. All those tests but the oxygen vacancies' had VASP's energies for the supercells, and not our DFT code's. The cells weren't relaxed again in our DFT code, which would usually change the energies only slightly. A capture's relaxation and emission peak are more sensitive to that."}, "notes": ["Only the nearest neighbours are listed, so longer bonds may be left out. In such a compound of V, HSE06's gap may be too wide as well as too narrow, and the levels' depths err with it. The edges' error also passes into the formation energies of charged states, and of those with a shallow or localised carrier.", "The remaining notes are on the crystal's structure and ground state.", "In our tests on thirteen oxides of pentavalent V, the gap in r²SCAN was from 13% narrower than the measured one to 30% wider, and more often wider."], "caution": "Some of these results are doubtful; see the notes after them.", "values": {"host_band_gap_eV": 4.72, "stable_charges": [0, -1], "further_charges_may_be_stable": true, "transition_levels": [{"charges": "0/-1", "above_valence_band_eV": 1.89, "below_conduction_band_eV": 2.82, "kind": "hole localised at the defect"}], "formation_energy_with_fermi_level_at_valence_band_top_eV": {"+1": null, "0": 1.61, "-1": 3.5}, "formation_energy_with_fermi_level_in_mid_gap_eV": 1.14, "growth_for_these_energies": {"favours_the_defect": "most", "chemical_potentials_from_elements_at_0_K_eV": {"Si": -6.86, "V": -6.1}, "in_equilibrium_with": ["O₂ gas at 1000 K and 1 bar", "solid SiO₂ from the Materials Project", "solid Al₂SiO₅ from the Materials Project"]}, "unpaired_electrons": {"0": 1, "-1": 0}, "capture_of_a_carrier": {"charge_before": 0, "captures": "electron", "zero_phonon_line_eV": 2.82, "relaxation_energy_eV": 1.09, "mean_phonon_energy_meV": 73, "huang_rhys_factor": 14.9, "classical_barrier_to_nonradiative_capture_eV": 0.69, "emission_peak_if_radiative_eV": 1.74, "emission_width_at_300_K_eV": 0.7}}, "structure": {"cell": {"a": 6.523, "b": 7.744, "c": 9.12, "alpha": 96.21, "beta": 107.21, "gamma": 101.43}, "sites": [["Al", "2i", 0.0372, 0.1926, 0.4924], ["Al", "2i", 0.2509, 0.8003, 0.0918], ["Al", "2i", 0.4609, 0.383, 0.7101], ["V", "2i", 0.0029, 0.4963, 0.7552], ["V", "2i", 0.196, 0.1002, 0.8438], ["V", "2i", 0.4831, 0.1997, 0.3751], ["O", "2i", 0.0426, 0.2007, 0.9255], ["O", "2i", 0.0492, 0.0233, 0.6427], ["O", "2i", 0.0492, 0.349, 0.3522], ["O", "2i", 0.1553, 0.3684, 0.6741], ["O", "2i", 0.1594, 0.5976, 0.9319], ["O", "2i", 0.2486, 0.6353, 0.2365], ["O", "2i", 0.2529, 0.7972, 0.5326], ["O", "2i", 0.2577, 0.935, 0.9342], ["O", "2i", 0.3546, 0.2267, 0.5239], ["O", "2i", 0.3582, 0.0093, 0.246], ["O", "2i", 0.4562, 0.2427, 0.8612], ["O", "2i", 0.4778, 0.3818, 0.2852]], "relaxed_in": "r²SCAN", "starting_structure": "a calculated one from the Materials Project"}, "ground_state": {"method": "r²SCAN", "program": "our DFT code", "energy_above_hull_meV_per_atom": 0, "magnetic_order": "none"}, "notes_on_the_results": {"notes": ["Charges from +3 to −1 were calculated, in a supercell of 108 atoms whose images lie 10.7 Å apart. There, at one mean-value k-point, away from Γ, VASP relaxed 22 defect structures with PBEsol, and then, with r²SCAN, the best at each charge that the defect held. A relaxation stops, often at its first step in the second functional, once it is predicted to gain under 4 meV more in the first or 8 meV in the second, and that gain is counted. One that runs out of steps may have up to 50 meV left. The size correction (after Kumagai and Oba) uses a static permittivity of 7.8 to 9.4 by axis. Of three sites it is on the one that is lowest at a charge of −1, by 0.11 and 0.43 eV in PBEsol. Its other charges were started only there, and on another site its levels may differ.", "Aligned by the mean electrostatic potential, HSE06's valence-band top lies 0.73 eV below r²SCAN's, and its conduction-band bottom 0.53 eV above r²SCAN's, whose gap is 3.45 eV with the supercell's settings. Unless it is said below, a deep level stays put while those edges move, so its depth changes by that edge's shift.", "The formation energies and levels are from single points in our DFT code with r²SCAN, at the same k-point, on the structures that VASP relaxed: the perfect cell's and the defect's at charges of +3, +2, +1, 0 and −1, and also as the trapped hole distorts it. The elements' energies are our DFT code's too, as the chemical potentials are. The structures, the spins, the orbitals that decide which states count and the relaxation that follows a capture are VASP's. So are r²SCAN's own gap and band edges above, and the energy by which the perfect crystal traps a carrier, which therefore compares only roughly with the energies here.", "At the level (0/−1) the hole is localised on a pair of O that were 2.72 Å apart. Its energy is taken from the orbital that it empties, in the distorted cell with that orbital filled, since r²SCAN would spread it out, and moves with the valence-band top from r²SCAN to HSE06. It isn't known whether the defect can turn positive, since no starting structure put a second hole into the first one's distortion.", "At a charge of −1, it has 4 O at 1.59 to 1.70 Å, where V had 4 O at 1.65 to 1.78 Å. At a charge of 0 the defect has the localised hole. It is shared by two O, which close from 2.72 to 2.46 Å and hold 52% and 37% of its orbital.", "At a charge of +1 it or the atoms near it can rearrange, but the best such structure that was found didn't come out stable: it has 5 O at 1.62 to 1.87 Å, where V had 4 O at 1.65 to 1.78 Å, and lies 0.5 Å off the site, and one O atom has moved 1.0 Å off its site.", "At a charge of 0 the defect can capture an electron from the conduction-band bottom, which frees 2.82 eV. The atoms then move, by 2.0 amu^½ Å in mass-weighted distance, and give 1.09 eV to phonons, so the emission peaks at 1.74 eV. Of that relaxation, 0.29 eV is the correction for the cell's size, mostly for the ions' polarisation beyond it. The motion and its forces are only those within the cell. By the forces that set off that motion, the phonons' mean energy is 73 meV, and so the Huang–Rhys factor is 15. That makes the band 0.66 eV wide at half its height in the cold, and 0.70 eV at 300 K. The two states' parabolas cross 0.69 eV up, which is the classical barrier to capture without light. Any error in HSE06's gap passes into these energies. Stiff modes rule the phonons' mean energy, so the Huang–Rhys factor is a lower bound. The electron is taken from its band's edge, though by this method it first traps itself in this crystal, by 0.90 eV, which would lower the zero-phonon line by as much. In our tests in GaN, this method's emission peaks were 0.15 to 0.9 eV too low.", "By this method a hole also traps itself in the perfect crystal, by 0.53 eV, so no more than the rest of its depth binds it to the defect.", "O₂ is taken as no richer than at 1000 K and 1 bar, and all else is at 0 K. With the Fermi level less than 1.22 eV below the conduction-band bottom its energy is below zero, so it would form until it had pushed the Fermi level back.", "With two or more holes, this defect may have a lower structure than the search found, since two O atoms can then bond, and not every pair was tried. So the values that this is likeliest to change aren't given, and the others are for the structures that were found."]}, "run_times": {"this_property": ["Our DFT code, r²SCAN single point (36 atoms, 24 k-points): 8 s on 16 vCPUs (AMD EPYC).", "Our DFT code, r²SCAN single point, 7 runs (108 atoms, 1 k-point): from 28 s (charged cell) to 1.8 min (spin-polarised, charged cell) on 4 vCPUs (Intel Xeon), summing to 6.6 min.", "Our DFT code, HSE06 single point with band energies (36 atoms, 12 k-points, bands at 4 k-points): 3.2 min on 16 vCPUs (AMD EPYC).", "Our DFT code, r²SCAN single point with band energies (36 atoms, 60 k-points, bands at 4 k-points): 13 s on 16 vCPUs (AMD EPYC).", "Our DFT code, r²SCAN single point with band energies (36 atoms, 60 k-points, bands at 13 k-points): 53 s on 4 vCPUs (Intel Xeon).", "Our DFT code, r²SCAN DFPT Γ-point phonons, permittivity and Born charges with their ground state (36 atoms, 24 k-points, further k-points of its own for the field's response): 1.7 min on 16 vCPUs (AMD EPYC).", "pydefect, finite-size charge corrections, 32 runs: 2 to 5 s each on 4 vCPUs, summing to 83 s.", "Its runs, timed or not, include those on the perfect crystal, and any on an element, but not those behind its hull of competing phases."]}}